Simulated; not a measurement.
{"step": "HiPr-amd* → iPr-amd* + H*", "abbreviations": {"HiPr-amd": "N,N'-diisopropylacetamidine, C8H18N2", "iPr-amd": "N,N'-diisopropylacetamidinate, C8H17N2"}, "face": "NiSi(010)", "about": "Part of a network of reactions for the thermal atomic layer deposition of NiSi on itself. The slab was cut from the crystal at rev-vdW-DF2's lattice (a = 5.156, b = 3.364, c = 5.600 Å), and is 6.7 Å thick, with its lowest 40% of atoms held and Ni and Si outermost. In rev-vdW-DF2 its surface energy is 16% above that of the lowest face that was tried, (111), at chemical potentials midway between those of the film's equilibria with its two neighbouring solids. In rev-vdW-DF2's tests of this slab with Cl, CO and an adatom, a finer k-mesh than the energies' moved an energy of adsorption by up to 0.01 eV (0.9%), a wider cell (where the site was the same) by 0.05 eV (3.9%), and more held layers by 0.03 eV (2.3%), where the percentages are of those energies' mean size. Large adsorbates in the wide cell also shift the top atoms sideways, by up to 0.5 Å, which those tests don't cover. ", "method": "Plane-wave PAW DFT in our DFT code. rev-vdW-DF2 made the structures and vibrations, from starts that learned potentials proposed, and r²SCAN+rVV10, optB88-vdW and RPBE are single points on those structures. optB88-vdW is close kin to rev-vdW-DF2, so their agreement shows little, and RPBE has no dispersion, so it binds large fragments too weakly. A star marks what is adsorbed. Each fragment is alone in its cell on a clean face, where a film that grows is crowded and rough. Energies are electronic, with no zero-point energy unless they say so. The slab is Ni60Si60, with its lowest 48 atoms held, in a cell of 1.73 nm² by 25 Å, with a dipole correction. Its k-mesh is 2×2 shifted for structures and 3×3 shifted for energies, which are extrapolated from a Gaussian smearing of 0.2 eV. Each energy had a search for lower electronic states. rev-vdW-DF2's also tested for a magnet, and the other methods have spin only where it found one. Wavenumbers are with the slab held still, so by the reduced mass the stretch of a bond to one of its atoms is too low, by up to about half where that atom is much the lighter. Reactants and products are each at their lowest found, and apart, from runs that aren't among those timed here. Free molecules and solids were relaxed in rev-vdW-DF2 too, in cells and meshes of their own, and each method has one cutoff for them and the slab. Atoms count as bonded within 1.22 times the sum of their covalent radii plus 0.1 Å, and hollows of different stacking aren't told apart.", "search": "The learned potential PET-MAD began 18 scans and 40 guesses with the bonds half made, and refined the lowest, which it also tried at 24 other places. Another learned potential climbed from 32 copies of the lowest tops. DFT tried 4 of the lowest paths, and a lower one may exist. Moves between sites and conformers are taken to be faster than the step. One calculator jumped between all these structures, which is the likely cause of any warning on its trajectory's energy.", "known_errors": ["Against 15 barriers of small molecules on Ru, Rh, Ir and NiAl, derived from measurements (three are those of functionals that match molecular beams, one of them RPBE), the mean absolute error was 0.41 eV (46% of the mean size) in rev-vdW-DF2, 0.50 (55%) in r²SCAN+rVV10, 0.35 (39%) in optB88-vdW and 0.16 (18%) in RPBE. On average rev-vdW-DF2 put the 7 from the gas 0.56 eV (77%) too low, the 5 splittings on the surface 0.29 eV (31%) too low and the 3 recombinations 0.28 eV (22%) too high. In rev-vdW-DF2, 29 differences between them of over 0.2 eV (0.87 on average) were 58% off, and 86% had the right sign. So rev-vdW-DF2 missed our pass mark (0.2 eV and 25%, with differences under 50% off and 85% right in sign). RPBE met it. Trends between faces are barely tested. No measured case had a halogen, a precursor or a large ligand, or was on Mo or a silicide.", "A random 162 steps were searched again on PET-MAD alone, about three times as hard and from another seed. In rev-vdW-DF2 its top was over 0.1 eV lower (about 14% of a typical barrier) in 24, and that much higher in 11. Only 10 of the lower ones were converged saddles that lead to the products, and those were at most 0.5 eV lower.", "As a test of the program alone, VASP made r²SCAN+rVV10 single points on the same structures for 1099 steps of smaller fragments without spin. Its barriers differed from our DFT code's by a mean 0.004 eV (0.6% of their mean size), and by at most 0.03."], "outcome": "The top is a saddle that was converged on DFT's forces, with a negative curvature along its mode. DFT relaxations from its two sides gave the structures before and after it. Those could stop at 0.05 eV/Å, so either may be a shelf and no true minimum.", "top_above_the_reactants_eV": {"rev-vdW-DF2": 1.03, "r²SCAN+rVV10": 1.11, "optB88-vdW": 1.11, "RPBE": 1.27, "range": "0.24 eV, 21% of their mean size (0.08 eV without RPBE)"}, "top_above_the_free_molecule_eV": {"rev-vdW-DF2": -1.29, "r²SCAN+rVV10": -1.59, "optB88-vdW": -1.31, "RPBE": 0.93, "range": "2.52 eV, 197% of their mean size (0.30 eV without RPBE)", "signs": "differ, but only by RPBE's"}, "reaction_energy_eV": {"rev-vdW-DF2": -0.37, "r²SCAN+rVV10": -0.47, "optB88-vdW": -0.39, "RPBE": -0.47, "range": "0.10 eV, 24% of their mean size (0.10 eV without RPBE)", "signs": "agree"}, "rates": {"about": "By transition-state theory, at kT/h over the highest in free energy of the top and the two sides, with no tunnelling, diffusion or count of equivalent paths. Where two fragments meet, a constant is per site, and is to be multiplied by both coverages. The adsorbate's atoms vibrate harmonically on a rigid slab, with imaginary modes and those under 50 cm⁻¹ raised to that, which understates the entropy of what is loosely bound.", "°C": [200, 300, 400], "forward": {"rev-vdW-DF2_zero_point_change_to_the_top_eV": -0.21, "rev-vdW-DF2_prefactor_over_the_top_at_300_°C_per_s": "5.4e+12", "log10_rate_constant_per_s": {"rev-vdW-DF2": [3.9, 5.5, 6.6], "r²SCAN+rVV10": [3.0, 4.8, 6.0], "optB88-vdW": [3.0, 4.8, 6.0], "RPBE": [1.4, 3.4, 4.9], "range": [2.5, 2.1, 1.7], "range_without_RPBE": [0.9, 0.7, 0.6]}}, "backward": {"rev-vdW-DF2_zero_point_change_to_the_top_eV": -0.12, "rev-vdW-DF2_prefactor_over_the_top_at_300_°C_per_s": "1.0e+12", "log10_rate_constant_per_s": {"rev-vdW-DF2": [-1.7, 0.7, 2.4], "r²SCAN+rVV10": [-3.6, -0.8, 1.1], "optB88-vdW": [-2.7, -0.1, 1.7], "RPBE": [-5.3, -2.2, -0.1], "range": [3.6, 2.9, 2.5], "range_without_RPBE": [1.9, 1.5, 1.3]}}, "from_the_gas": {"about": "Of an ideal gas that is trapped at every collision, and then either leaves or takes this step, on 15 sites a nm².", "collisions_per_site_and_s_at_10_Pa": [6800.0, 6200.0, 5700.0], "log10_chance_per_collision": {"rev-vdW-DF2": [0.0, 0.0, 0.0], "r²SCAN+rVV10": [0.0, 0.0, 0.0], "optB88-vdW": [0.0, 0.0, 0.0], "RPBE": [-16.2, -14.7, -13.6], "range": [16.2, 14.7, 13.6], "range_without_RPBE": [0.0, 0.0, 0.0]}}}, "in_rev-vdW-DF2": {"apart": {"HiPr-amd*": "C to 1 Si; N to 1 Si; N to 1 Ni", "iPr-amd*": "N to 1 Si (×2)", "H*": "H to 1 Si"}, "along_the_path": {"before": {"eV_against_the_top_on_the_structures_mesh": -0.81, "parting_N17–H18_Å": 1.03, "bonded": "C to 1 Si; N to 1 Ni and 1 Si; N to 1 Si"}, "top": {"eV_against_the_top_on_the_structures_mesh": 0.0, "parting_N17–H18_Å": 1.51, "bonded": "C to 1 Si; N to 1 Ni and 1 Si; N to 1 Si; H to 1 Ni"}, "after": {"eV_against_the_top_on_the_structures_mesh": -0.45, "parting_N17–H18_Å": 2.53, "bonded": "C to 1 Si; N to 1 Ni and 1 Si; N to 1 Si; H to 2 Ni"}}, "at_the_top": {"bonds_to_the_slab_Å": {"C5–Si(s)": [1.98], "N6–Si(s)": [1.84], "N6–Ni(s)": [2.15], "N17–Si(s)": [1.93], "H18–Ni(s)": [1.79]}, "own_bonds_Å": {"C1–C5": 1.53, "C5–N6": 1.52, "N6–C7": 1.52, "C7–C9": 1.53, "C7–C13": 1.52, "C5–N17": 1.51, "N17–C19": 1.5, "C19–C21": 1.53, "C19–C25": 1.53}, "bader_charge_e": -1.68, "bader_charges_e": {"C1": 0.02, "C5": -0.02, "N6": -1.26, "C7": 0.29, "C9": 0.02, "C13": 0.02, "N17": -1.19, "C19": 0.32, "C21": 0.01, "C25": 0.01}, "work_function_eV": {"clean": 5.02, "with_it": 4.16}, "d_band_centre_of_the_bonded_atoms_when_clean_eV": -1.76, "largest_move_of_a_slab_atom_Å": 0.33, "wavenumbers_cm-1": "1124i 57 73 89 103 113 148 179 203 206 218 236 242 248 273 284 305 352 366 381 408 411 457 488 556 607 685 740 778 803 833 855 897 900 917 919 931 938 1006 1031 1054 1071 1104 1109 1116 1120 1152 1158 1284 1306 1316 1346 1348 1354 1360 1366 1370 1415 1420 1423 1430 1434 1439 1440 1447 1451 1461 2850 2917 2922 2937 2946 2948 2981 2986 2997 3007 3009 3012 3016 3019 3023 3025 3036", "structure_Å": "C1 0.00 0.00 2.73; H2 1.04 0.31 2.57; H3 -0.01 -1.10 2.73; H4 -0.31 0.35 3.72; C5 -0.85 0.54 1.58; N6 -0.75 2.06 1.46; C7 -0.67 2.96 2.67; H8 -0.76 3.96 2.20; C9 0.68 2.97 3.39; H10 0.81 2.13 4.09; H11 1.51 2.95 2.66; H12 0.77 3.90 3.96; C13 -1.85 2.84 3.63; H14 -1.85 3.71 4.30; H15 -2.81 2.85 3.08; H16 -1.81 1.94 4.25; N17 -2.30 0.10 1.63; H18 -2.99 1.29 1.02; C19 -2.86 -0.36 2.94; H20 -2.25 0.10 3.72; C21 -2.79 -1.89 3.10; H22 -3.08 -2.17 4.12; H23 -1.78 -2.28 2.91; H24 -3.48 -2.38 2.40; C25 -4.30 0.12 3.14; H26 -4.39 1.21 3.01; H27 -5.00 -0.36 2.43; H28 -4.63 -0.14 4.16; Si(s) -0.09 -0.30 -0.04; Si(s) -0.01 2.86 -0.03; Ni(s) -2.27 2.79 0.12; Si(s) -3.19 -0.61 0.07; Ni(s) -4.33 1.42 -0.15"}}, "notes": ["Whatever has over nine atoms other than H is in a wider cell than the rest. Each energy is taken against its own cell's clean slab.", "No barrier was sought between the gas and its adsorbed state."], "run_times": ["a search for a fragment's poses with the learned potential PET-MAD (148 atoms): 1,282 s on 16 vCPUs (Intel Xeon).", "a search for a step's saddles with the learned potential PET-MAD (148 atoms): 3,461 s on 16 vCPUs (AMD EPYC).", "rev-vdW-DF2 search for a saddle and its ends in our DFT code, with the learned potential PET-MAD choosing the steps, 2 runs (148 atoms): 781 to 3,289 s each on 16 vCPUs (AMD EPYC, Intel Xeon).", "rev-vdW-DF2 relaxation of a slab in our DFT code (120 atoms): 128 s on 16 vCPUs (Intel Xeon).", "rev-vdW-DF2 single point on a slab in our DFT code, with a search for lower electronic states, 3 runs (120 to 148 atoms): 95 to 871 s each on 16 vCPUs (Intel Xeon).", "r²SCAN+rVV10 single point on a slab in our DFT code, with a search for lower electronic states, 2 runs (120 to 148 atoms): 472 to 883 s each on 16 vCPUs (Intel Xeon).", "optB88-vdW single point on a slab in our DFT code, with a search for lower electronic states, 2 runs (120 to 148 atoms): 124 to 139 s each on 16 vCPUs (AMD EPYC).", "RPBE single point on a slab in our DFT code, with a search for lower electronic states, 2 runs (120 to 148 atoms): 99 to 119 s each on 16 vCPUs (AMD EPYC, Intel Xeon).", "searches for saddles and their ends with a learned potential, and not DFT (148 atoms): 26 s on one shared H100.", "rev-vdW-DF2 force constants of an adsorbate by finite differences in our DFT code, 5 runs (148 atoms): 1,288 to 4,345 s each on 16 vCPUs (AMD EPYC, Intel Xeon)."]}